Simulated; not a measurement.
{"formula": "Hf3Pd4Bi4", "space_group": "I-42m", "property": "infrared spectrum", "method": {"name": "r²SCAN, from the harmonic vibrations at Γ and the Born charges", "program": "dft", "known_error": "In our tests of r²SCAN on 200 measured infrared and Raman lines of 41 crystals, half of the frequencies were within 1.6% and nine in ten within 7%, soft ones worst, but no intensity was compared with a measurement."}, "notes": ["By symmetry, the optical modes are 3A1 + 2B1, seen in Raman spectra alone; 5B2 + 9E, seen in both Raman and infrared spectra; and 2A2, seen in neither.", "Only a few kinds of bond are examined in naming a mode's motion, so it may also stretch others.", "The lines are at their harmonic, transverse frequencies. Stability away from Γ wasn't calculated. Intensities are areas, averaged over directions and for a mole of the formula as it's written. A relative one has the largest as 100, and is null where symmetry forbids the line. Brackets give the direction of the field that is absorbed. Only the main shares of the kinetic energy are given.", "The values leave out spin–orbit coupling.", "The remaining notes are on the crystal's structure and ground state.", "Without spin–orbit coupling, the gap in r²SCAN of a compound of Pb, Bi or Po can be far wider than the real one, as it is in PbTe and Bi₂Te₃."], "caution": "Some of these results are doubtful; see the notes after them.", "structure": {"cell": {"a": 6.47, "c": 12.633}, "sites": [["Hf", "2a", 0, 0, 0], ["Hf", "4d", 0, 0.5, 0.25], ["Pd", "8i", 0.2327, 0.2327, 0.1304], ["Bi", "4c", 0, 0.5, 0], ["Bi", "4e", 0, 0, 0.2689]], "relaxed_in": "r²SCAN", "starting_structure": "a calculated one from the Open Quantum Materials Database"}, "values": {"infrared_active_lines": 14, "strongest_line_cm-1": null}, "ground_state": {"method": "r²SCAN", "program": "dft", "energy_above_hull_meV_per_atom": 0, "magnetic_order": "none"}, "notes_on_the_results": {"notes": ["In r²SCAN the gap is only 0.29 eV, under the 0.3 eV that we ask of an infrared spectrum. So the spectrum's numbers are only as calculated, and none but the number of lines counts as a value.", "The Born charges, as means over directions and each element's atoms, are 2.98 for Hf, −2.76 for Pd and 0.53 for Bi. A line's dipole needn't follow from the mean Born charges, since their principal values run from 2.15 to 3.59 for Hf and from −0.25 to 1.30 for Bi."]}, "run_times": {"this_property": ["r²SCAN DFPT Γ-point phonons, permittivity and Born charges with their ground state (11 atoms, 5×5×5 k-mesh, 7×7×7 k-mesh for the density and further k-points of its own for the field's response): 4.4 min on 16 vCPUs (Intel Xeon)."]}}